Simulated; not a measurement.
{"formula": "AgCo2S4", "space_group": "Fd-3m", "property": "vacancy", "of": {"defect": "S vacancy", "charge": 0}, "method": {"name": "r²SCAN supercell, relaxed in a fixed cell", "program": "dft", "known_error": "In 25 pure metals the vacancy's energy was 0.3 eV from the measured one on average and up to 1.1 eV off; no alloy or metallic compound was checked, and of magnetic compounds only two oxides, whose O vacancies were 0.3 and 0.9 eV too high."}, "notes": ["It is in a supercell of 56 atoms that repeats every 9.7 Å.", "In the compound the chemical potential of S is at most its element's, and wherever it is lower, the vacancy costs less by as much."], "structure": {"origin_choice": 2, "cell": {"a": 9.707}, "sites": [["Ag", "8a", 0.125, 0.125, 0.125], ["Co", "16d", 0.5, 0.5, 0.5], ["S", "32e", 0.2684, 0.2684, 0.2684]], "relaxed_in": "r²SCAN", "starting_structure": "a calculated one, made by putting other elements into a structure from the Materials Project or the Crystallography Open Database and relaxing it with the learned potential PET-OMat"}, "values": {"formation_energy_with_its_atom_put_in_its_element_eV": 1.69, "the_same_with_no_atom_moved_eV": 2.13, "element_as": "orthorhombic S₈ (space group Fddd)", "change_of_net_moment_muB": 0.0}, "ground_state": {"method": "r²SCAN", "program": "dft", "energy_above_hull_meV_per_atom": 29, "magnetic_order": "none"}, "notes_on_the_results": {"notes": ["Relaxing moves the nearest atoms: 3 Co by 0.14 Å outwards; 1 Ag by 0.02 Å inwards.", "A learned potential (PET-OMat) gave DFT its first guess, and found no other low minimum by pushing the atoms around this vacancy."]}, "run_times": {"this_property": ["The learned potential PET-OMat, relaxations of a supercell with a vacancy (55 atoms, 1 defect position): 46 s on 16 vCPUs (Intel Xeon).", "r²SCAN relaxation in a fixed cell, 2 runs (3×3×3 k-mesh): 34 s (56 atoms, 4 steps) and 43 s (55 atoms, 5 steps) on 16 vCPUs (Intel Xeon).", "r²SCAN single point, 4 runs (55 atoms): from 33 s (3×3×3 k-mesh) to 1.9 min (256 k-points) on 16 vCPUs (Intel Xeon), summing to 5.1 min.", "r²SCAN single point, 2 runs (14 atoms): 6 s (108 k-points) and 19 s (1,024 k-points) on 4 vCPUs (Intel Xeon).", "Together these used 1.9 vCPU-hours.", "Its runs, timed or not, include those on the perfect crystal, but not any shared ones behind its element's energy."]}}